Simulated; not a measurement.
{"material": "amorphous Zn₅₂Sn₄₈ oxide", "nominal_atomic_percent": {"O": 59.68, "Sn": 19.35, "Zn": 20.97}, "how_its_cells_were_made": "The learned potential PET-MAD-S 1.6 cooled 6 melts of about 100 atoms (starting temperature 3200 to 3700 K) at 70 to 81 K/ps, with its pressure corrected to DFT's, to 45% of their starting temperature, and then to 300 K in a few ps. VASP, in r²SCAN+rVV10 without spin, then relaxed each glass's atoms and volume at 0 K. Springs kept the hot anions from pairing. So fast a quench leaves more disorder than a real glass has, and the composition may really crystallise or unmix.", "cell": "Number 4 of 6. One cell's values scatter about the glass's.", "atoms_in_the_cell": {"O": 59, "Sn": 19, "Zn": 21}, "structure": {"method": "A learned potential's quench, last relaxed in r²SCAN+rVV10 by our DFT code.", "cubic_cell_side_angstrom": 10.76, "positions_angstrom": {"O": [[3.3, 4.84, 5.76], [2.52, 9.95, 0.91], [7.11, 9.35, 6.01], [6.63, 1.0, 4.66], [9.8, 6.43, 10.36], [5.39, 5.33, 7.7], [6.4, 8.48, 3.26], [4.37, 4.54, 0.17], [3.3, 2.28, 4.87], [8.87, 9.3, 8.2], [4.97, 7.19, 10.64], [3.33, 7.65, 2.6], [0.33, 4.8, 1.96], [2.96, 4.86, 2.76], [2.3, 1.8, 2.25], [4.7, 1.4, 0.07], [0.6, 1.3, 10.67], [5.74, 6.27, 2.11], [1.63, 10.57, 5.76], [5.28, 2.95, 2.75], [7.4, 4.96, 9.81], [8.75, 10.54, 3.1], [1.34, 6.69, 5.02], [0.12, 5.57, 8.14], [10.2, 8.87, 5.94], [8.63, 3.02, 4.33], [4.96, 7.17, 5.02], [8.08, 6.64, 7.91], [1.15, 9.58, 3.4], [5.84, 2.51, 6.81], [8.49, 7.94, 1.44], [2.91, 6.21, 8.46], [0.07, 7.34, 2.61], [9.79, 3.04, 9.35], [6.06, 4.63, 4.71], [2.18, 6.94, 0.34], [9.17, 1.18, 6.67], [7.26, 2.14, 0.35], [5.71, 9.89, 1.07], [7.24, 8.13, 10.05], [8.19, 5.49, 2.81], [3.13, 2.69, 8.41], [0.93, 0.48, 8.32], [8.63, 4.07, 6.89], [8.19, 6.72, 5.14], [6.33, 0.38, 8.55], [3.83, 10.58, 3.57], [3.08, 9.73, 9.11], [1.6, 3.79, 10.34], [8.51, 10.6, 10.55], [0.3, 1.77, 4.33], [9.88, 2.46, 1.67], [4.41, 0.14, 6.76], [0.88, 3.07, 7.04], [10.73, 9.3, 0.72], [0.45, 8.53, 9.15], [5.18, 7.89, 7.99], [2.87, 8.28, 6.41], [0.03, 4.49, 4.97]], "Sn": [[8.49, 8.09, 6.61], [6.35, 6.53, 9.07], [9.07, 4.95, 8.7], [9.57, 6.14, 1.57], [4.18, 3.98, 4.08], [1.27, 8.62, 5.22], [6.57, 6.5, 3.96], [6.45, 8.05, 1.2], [3.84, 6.08, 1.31], [1.35, 10.15, 10.04], [1.98, 0.76, 4.0], [1.05, 2.44, 8.92], [1.65, 8.37, 1.76], [1.05, 3.02, 1.34], [6.44, 0.38, 10.5], [10.02, 2.77, 5.84], [9.19, 1.72, 10.76], [4.02, 6.59, 6.72], [9.27, 8.59, 10.06]], "Zn": [[7.27, 1.23, 6.61], [1.07, 6.65, 9.43], [2.8, 3.11, 6.55], [4.79, 0.9, 5.05], [6.64, 4.21, 6.69], [7.27, 10.02, 4.16], [9.03, 5.03, 4.5], [3.93, 0.37, 1.55], [1.2, 5.5, 3.55], [9.42, 1.49, 3.31], [3.63, 7.96, 9.42], [5.74, 9.63, 7.38], [3.39, 4.47, 9.3], [10.22, 10.44, 7.26], [9.75, 9.14, 2.51], [4.41, 8.7, 3.86], [6.85, 2.75, 3.81], [4.76, 1.59, 8.14], [0.82, 5.5, 6.43], [2.76, 10.13, 7.28], [5.45, 3.09, 0.79]]}}, "density": {"method": "The volume that VASP's r²SCAN+rVV10 gave after the learned potential's quench.", "known_error": "It was 4% from the measured density (root mean square) in 45 oxide glasses and dense films.", "g_per_cm3": 6.1}, "thermal_conductivity": {"method": "Calculated by the harmonic theory of Allen and Feldman, in r²SCAN+rVV10 without spin, by our plane-wave PAW DFT code. That relaxed the cell's atoms again at its volume, to 0.003 eV/Å, and found its force constants by perturbation theory, at 500 eV and Γ. They were interpolated to 4×4×4 wavevectors, with the long-ranged forces of the Born charges. A mode's diffusivity sums its couplings to the others by the heat flux, and we gave that sum's delta function a Gaussian's standard deviation of 1 meV, which is four spacings of the lower half of the modes. The modes have Bose–Einstein statistics, and the structure is frozen at every temperature. Anharmonicity, the long free paths of sound waves, any electrons' heat and a film's interfaces are left out.", "known_error": "It usually reads low, and it failed its check on films. For about 55 bulk oxide glasses at room temperature, it gave a median 0.8 of the measured value, and 0.65 to 1.1 for eight in ten. About a quarter of those were measured as diffusivities, which we multiplied by our own heat capacities. For 19 oxide and nitride films the median was 0.8 too, but that range was 0.5 to 1.6, and it predicted the changes between one laboratory's films no better than assuming none. In–Zn and In–Ga–Zn oxides read 0.45 to 0.75, and no oxide of Hf or Zr could be checked. Other temperatures are nearly unchecked, and the cold values can be much lower still, as Si₃N₄'s was at 100 K.", "at_300_k_w_per_m_k": 0.774, "along_x_y_and_z_at_300_k_w_per_m_k": [0.783, 0.778, 0.76], "by_temperature_w_per_m_k": {"100 K": 0.447, "150 K": 0.578, "200 K": 0.667, "250 K": 0.73, "300 K": 0.774, "400 K": 0.827, "500 K": 0.857, "600 K": 0.874}}, "dielectric_response": {"method": "Perturbation theory in r²SCAN+rVV10 by our DFT code, on a shifted 2×2×2 mesh, with the ions' part from the harmonic modes at Γ. One soft mode can dominate that part in a cell.", "known_error": "These weren't themselves checked against measurements. In 356 oxide cells both constants were a median 2% above those of a method in VASP, whose static constant erred by about 25% against measured oxides. That one was 1.6 to 1.8 times too high for five of nine films with much La or Zr, and only 0.4 to 0.6 of the four highest measured constants, those of Nb₂O₅, SrTa₂O₆, LaLuO₃ and a bismuth borate.", "electronic_dielectric_constant": 4.29, "static_dielectric_constant": 13.8, "mean_born_charges_e": {"O": -2.05, "Sn": 3.96, "Zn": 2.17}}, "run_times": ["r²SCAN+rVV10 relaxation, perturbation theory with a field and Allen–Feldman sums in our DFT code (99 atoms): 712 s on 16 vCPUs (AMD EPYC)."]}